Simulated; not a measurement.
{"formula": "Ag2ZnNiF6", "space_group": "P-1", "property": "infrared spectrum", "method": {"name": "r²SCAN+U (U = 2.4 eV on Ni), from the harmonic vibrations at Γ and the Born charges, with those charges from Berry phases, and with the electronic permittivity in HSE06", "program": "dft", "known_error": "In our tests of r²SCAN on 200 measured infrared and Raman lines of 41 crystals, half of the frequencies were within 1.6% and nine in ten within 7%, soft ones worst, but no intensity was compared with a measurement; none of those tests was on a magnet."}, "notes": ["In our tests HSE06's electronic permittivity was 5% below the measured one in MnO, and 7 to 25% below PBEsol+U's in four oxides.", "By symmetry, the optical modes are 12Ag, seen in Raman spectra alone; and 15Au, seen in infrared spectra alone.", "Only a few kinds of bond are examined in naming a mode's motion, so it may also stretch others.", "The lines are at their harmonic, transverse frequencies. Stability away from Γ wasn't calculated. Intensities are areas, averaged over directions and for a mole of the formula as it's written. A relative one has the largest as 100, and is null where symmetry forbids the line. Only the main shares of the kinetic energy are given.", "The remaining notes are on the crystal's structure and ground state.", "The crystal's structure is within 0.1 Å of space group C2/m.", "In our tests on five chlorides and bromides, the gap in r²SCAN with a U was up to 1.5 eV too narrow. We have tested no fluoride, whose gap may be several eV too narrow.", "r²SCAN+U can choose the wrong magnetic order, or give one to a crystal that really has none."], "caution": "Some of these results are doubtful; see the notes after them.", "structure": {"cell": {"a": 5.557, "b": 5.554, "c": 5.568, "alpha": 119.73, "beta": 119.22, "gamma": 90.76}, "sites": [["Ag", "2i", 0.2562, 0.7493, 0.5053], ["Zn", "1a", 0, 0, 0], ["Ni", "1e", 0.5, 0.5, 0], ["F", "2i", 0.163, 0.2585, 0.9193], ["F", "2i", 0.295, 0.2947, 0.5023], ["F", "2i", 0.3016, 0.7993, 0.0005]], "relaxed_in": "r²SCAN+U (U = 2.4 eV on Ni)", "starting_structure": "a calculated one from the Alexandria database"}, "values": {"infrared_active_lines": 15, "strongest_line_cm-1": 188, "its_intensity_km_per_mol": 304, "total_intensity_km_per_mol": 2064, "highest_polar_longitudinal_frequency_cm-1": 503, "lines": [{"frequency_cm-1": 42, "symmetry": "Ag", "relative_intensity": null, "raman_active": true, "kinetic_energy": "F 88%"}, {"frequency_cm-1": 58, "symmetry": "Ag", "relative_intensity": null, "raman_active": true, "kinetic_energy": "F 99%"}, {"frequency_cm-1": 69, "symmetry": "Ag", "relative_intensity": null, "raman_active": true, "kinetic_energy": "Ag 98%"}, {"frequency_cm-1": 79, "symmetry": "Ag", "relative_intensity": null, "raman_active": true, "kinetic_energy": "Ag 88%"}, {"frequency_cm-1": 83, "symmetry": "Au", "relative_intensity": 18, "raman_active": false, "kinetic_energy": "Ag 47%, F 30%"}, {"frequency_cm-1": 95, "symmetry": "Au", "relative_intensity": 13, "raman_active": false, "kinetic_energy": "Ag 51%, F 18%, Zn 17%"}, {"frequency_cm-1": 101, "symmetry": "Ag", "relative_intensity": null, "raman_active": true, "kinetic_energy": "Ag 97%"}, {"frequency_cm-1": 124, "symmetry": "Au", "relative_intensity": 4, "raman_active": false, "kinetic_energy": "Ag 46%, Zn 25%, Ni 16%"}, {"frequency_cm-1": 147, "symmetry": "Au", "relative_intensity": 2, "raman_active": false, "kinetic_energy": "F 83%"}, {"frequency_cm-1": 173, "symmetry": "Au", "relative_intensity": 4, "raman_active": false, "kinetic_energy": "F 93%"}, {"frequency_cm-1": 187, "symmetry": "Ag", "relative_intensity": null, "raman_active": true, "kinetic_energy": "F 100%"}, {"frequency_cm-1": 188, "symmetry": "Au", "relative_intensity": 100, "raman_active": false, "kinetic_energy": "F 70%, Zn 27%"}, {"frequency_cm-1": 196, "symmetry": "Au", "relative_intensity": 87, "raman_active": false, "kinetic_energy": "F 53%, Zn 40%"}, {"frequency_cm-1": 220, "symmetry": "Au", "relative_intensity": 88, "raman_active": false, "kinetic_energy": "F 58%, Zn 34%"}, {"frequency_cm-1": 238, "symmetry": "Au", "relative_intensity": 2, "raman_active": false, "kinetic_energy": "F 58%, Ni 28%"}, {"frequency_cm-1": 240, "symmetry": "Ag", "relative_intensity": null, "raman_active": true, "kinetic_energy": "F 100%"}, {"frequency_cm-1": 247, "symmetry": "Ag", "relative_intensity": null, "raman_active": true, "kinetic_energy": "F 99%"}, {"frequency_cm-1": 252, "symmetry": "Au", "relative_intensity": 6, "raman_active": false, "kinetic_energy": "Ni 58%, Zn 28%"}, {"frequency_cm-1": 268, "symmetry": "Au", "relative_intensity": 29, "raman_active": false, "kinetic_energy": "Ni 55%, Zn 24%, F 22%"}, {"frequency_cm-1": 284, "symmetry": "Ag", "relative_intensity": null, "raman_active": true, "kinetic_energy": "F 98%"}, {"frequency_cm-1": 287, "symmetry": "Au", "relative_intensity": 71, "raman_active": false, "kinetic_energy": "F 59%, Ni 30%"}, {"frequency_cm-1": 330, "symmetry": "Ag", "relative_intensity": null, "raman_active": true, "kinetic_energy": "F 100%", "motion": "stretches Ni–F and Zn–F"}, {"frequency_cm-1": 333, "symmetry": "Ag", "relative_intensity": null, "raman_active": true, "kinetic_energy": "F 100%", "motion": "stretches Ni–F and Zn–F"}, {"frequency_cm-1": 424, "symmetry": "Au", "relative_intensity": 95, "raman_active": false, "kinetic_energy": "F 84%", "motion": "stretches Ni–F and Zn–F"}, {"frequency_cm-1": 431, "symmetry": "Au", "relative_intensity": 86, "raman_active": false, "kinetic_energy": "F 84%", "motion": "stretches Ni–F and Zn–F"}, {"frequency_cm-1": 442, "symmetry": "Au", "relative_intensity": 76, "raman_active": false, "kinetic_energy": "F 86%", "motion": "stretches Ni–F and Zn–F"}, {"frequency_cm-1": 518, "symmetry": "Ag", "relative_intensity": null, "raman_active": true, "kinetic_energy": "F 100%", "motion": "stretches Zn–F and Ni–F"}]}, "ground_state": {"method": "r²SCAN+U", "program": "dft", "energy_above_hull_meV_per_atom": 1, "magnetic_order": "antiferromagnetic"}, "notes_on_the_results": {"notes": ["The second strongest line, at 424 cm⁻¹, is 95% as strong as the strongest, so a small error could make them change places.", "The Born charges, as means over directions and each element's atoms, are 1.41 for Ag, 2.39 for Zn, 2.19 for Ni and −1.23 for F. A line's dipole needn't follow from the mean Born charges, since their principal values run from −1.59 to −0.97 for F."]}, "run_times": {"this_property": ["r²SCAN+U finite-difference Γ-point phonons with their ground state (20 atoms, 64 k-points, spin-polarised): 18 min on 16 vCPUs (Intel Xeon).", "r²SCAN+U single point with Berry-phase polarisation, 31 runs (20 atoms, 144 k-points, spin-polarised): 37 s to 1.7 min each on 16 vCPUs (Intel Xeon), summing to 31 min.", "HSE06 single point (20 atoms, 24 k-points, spin-polarised): 66 s on 16 vCPUs (Intel Xeon).", "HSE06 DFPT permittivity and Born charges with their ground state (20 atoms, 24 k-points, further k-points of its own for the field's response, spin-polarised): 13 min on 32 vCPUs (Intel Xeon).", "Together these used 20 vCPU-hours."]}}